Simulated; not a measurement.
{"material": "amorphous P₀.₆Hf₀.₄O₁.₆₇N₀.₄₂ on GaN", "family": "amorphous insulators on GaN and silicon carbide", "design": {"channel": "GaN", "host": "P", "guest": "Hf", "share": 0.4, "nitrogen": 0.2}, "what": "one periodic stack of amorphous P₀.₆Hf₀.₄O₁.₆₇N₀.₄₂ and GaN(0001), with two interfaces", "formula": "Ga120Hf15H18N138O67P22", "method": "Quenched from the melt with the learned potential PET-MAD, and partly relaxed in r²SCAN with the channel's inner planes held. The barriers use this stack's line-up, HSE06 edges for the channel, and dielectric-dependent PBE0 edges for the vibrating glass. The channel is two mirrored halves, whose backs are capped with hydrogen and face each other across a gap.", "check_against_measurements": {"summary": "Barriers for holes were compared with 18 photoemission values from three groups, mostly of simple oxides on GaN. A change of insulator within one group's values was 0.63 eV off, against 1.03 eV for predicting no change, but among the metal oxides alone it was hardly better than predicting no change. Barriers for electrons failed the same check (1.6 eV off, no better than no change), and oxynitrides, the interface's own dipole and the other properties are unchecked.", "properties": {"barrier for holes": {"bar": "missed, with an error in a change of 0.63 eV, where 0.5 was allowed and predicting no change gives 1.03", "least_change_taken_as_resolved": "0.65 eV"}}, "failed": {"barrier for electrons": "an error in a change of 1.63 eV, against a bar of 0.50 and 1.60 for predicting no change"}}, "known_limit": "Against 12 measured cases on GaN and SiC, ten of this method's conduction edges were within about 0.8 eV, as often high as low. MgO's was about 3 eV too low, and that of an oxide of Al and Ti 1.5 eV too high. So a change in the barrier for electrons between insulators was no better than predicting none.", "caveats": ["By our own rule, a cell is partly crystallised if its cations' strongest Bragg peak is over half a perfect crystal's. Glassy ones have 0.15 to 0.4 of it, and some lie between.", "The hybrid's gaps of these glasses can miss those of real films by about 2 eV either way. Silica's is 9.9 eV against a measured 8.9 (Afanas'ev and Stesmans, 2000), and MgO's barriers on GaN are 2.3 eV for holes and 0.1 for electrons, against a measured 1.2 and 2.8 (Supardan and colleagues, 2019)."], "quench_ps": 13.8, "partly_crystallised": false, "strongest_bragg_peak_of_the_cations": 0.234, "barriers_ev": {"electrons": 2.609, "holes": 1.24}, "r2scan_gap_at_one_k_point_ev": 1.829, "largest_force_left_ev_angstrom": 0.093, "structure_from_learned_potential": {"lattice_angstrom": [[9.567, 5.524, 0.0], [-9.567, 5.524, 0.0], [0.0, 0.0, 46.739]], "sites_fractional": [["Ga", 0.9903, 0.5108, 0.6012], ["Ga", 0.1703, 0.8315, 0.5981], ["Ga", 0.9964, 0.9978, 0.5987], ["Ga", 0.1625, 0.3319, 0.5993], ["Ga", 0.3311, 0.662, 0.5979], ["Ga", 0.3268, 0.1645, 0.5987], ["Ga", 0.5008, 0.4958, 0.6005], ["Ga", 0.6828, 0.8281, 0.6069], ["Ga", 0.4956, 0.9925, 0.5937], ["Ga", 0.6668, 0.3293, 0.5989], ["Ga", 0.84, 0.6691, 0.6055], ["Ga", 0.8321, 0.1652, 0.5987], ["N", 0.1652, 0.6631, 0.5851], ["N", 0.3343, 0.0038, 0.5848], ["N", 0.1627, 0.1666, 0.5849], ["N", 0.3329, 0.4953, 0.5872], ["N", 0.5039, 0.828, 0.5878], ["N", 0.4971, 0.3277, 0.5875], ["N", 0.6619, 0.6591, 0.5872], ["N", 0.8294, 0.9977, 0.5868], ["N", 0.6629, 0.1607, 0.5854], ["N", 0.8227, 0.4964, 0.5848], ["N", 0.0054, 0.8346, 0.5867], ["N", 0.998, 0.3405, 0.5882], ["Ga", 0.1657, 0.6656, 0.5441], ["Ga", 0.3323, 0.0006, 0.5433], ["Ga", 0.1656, 0.1662, 0.544], ["Ga", 0.334, 0.499, 0.5448], ["Ga", 0.5021, 0.8311, 0.545], ["Ga", 0.5003, 0.3334, 0.545], ["Ga", 0.667, 0.6662, 0.5461], ["Ga", 0.8314, 0.9982, 0.5451], ["Ga", 0.6672, 0.1673, 0.5437], ["Ga", 0.8323, 0.501, 0.5445], ["Ga", 0.9993, 0.8321, 0.5451], ["Ga", 0.0001, 0.3356, 0.5453], ["N", 0.0, 0.5, 0.531], ["N", 0.1667, 0.8333, 0.531], ["N", 0.0, 0.0, 0.531], ["N", 0.1667, 0.3333, 0.531], ["N", 0.3333, 0.6667, 0.531], ["N", 0.3333, 0.1667, 0.531], ["N", 0.5, 0.5, 0.531], ["N", 0.6667, 0.8333, 0.531], ["N", 0.5, 0.0, 0.531], ["N", 0.6667, 0.3333, 0.531], ["N", 0.8333, 0.6667, 0.531], ["N", 0.8333, 0.1667, 0.531], ["Ga", 0.0, 0.5, 0.4892], ["Ga", 0.1667, 0.8333, 0.4892], ["Ga", 0.0, 0.0, 0.4892], ["Ga", 0.1667, 0.3333, 0.4892], ["Ga", 0.3333, 0.6667, 0.4892], ["Ga", 0.3333, 0.1667, 0.4892], ["Ga", 0.5, 0.5, 0.4892], ["Ga", 0.6667, 0.8333, 0.4892], ["Ga", 0.5, 0.0, 0.4892], ["Ga", 0.6667, 0.3333, 0.4892], ["Ga", 0.8333, 0.6667, 0.4892], ["Ga", 0.8333, 0.1667, 0.4892], ["N", 0.1667, 0.6667, 0.4755], ["N", 0.3333, 1.0, 0.4755], ["N", 0.1667, 0.1667, 0.4755], ["N", 0.3333, 0.5, 0.4755], ["N", 0.5, 0.8333, 0.4755], ["N", 0.5, 0.3333, 0.4755], ["N", 0.6667, 0.6667, 0.4755], ["N", 0.8333, 1.0, 0.4755], ["N", 0.6667, 0.1667, 0.4755], ["N", 0.8333, 0.5, 0.4755], ["N", 0.0, 0.8333, 0.4755], ["N", 1.0, 0.3333, 0.4755], ["Ga", 0.1667, 0.6667, 0.4336], ["Ga", 0.3333, 1.0, 0.4336], ["Ga", 0.1667, 0.1667, 0.4336], ["Ga", 0.3333, 0.5, 0.4336], ["Ga", 0.5, 0.8333, 0.4336], ["Ga", 0.5, 0.3333, 0.4336], ["Ga", 0.6667, 0.6667, 0.4336], ["Ga", 0.8333, 1.0, 0.4336], ["Ga", 0.6667, 0.1667, 0.4336], ["Ga", 0.8333, 0.5, 0.4336], ["Ga", 0.0, 0.8333, 0.4336], ["Ga", 1.0, 0.3333, 0.4336], ["N", 0.0, 0.5, 0.4199], ["N", 0.1667, 0.8333, 0.4199], ["N", 0.0, 0.0, 0.4199], ["N", 0.1667, 0.3333, 0.4199], ["N", 0.3333, 0.6667, 0.4199], ["N", 0.3333, 0.1667, 0.4199], ["N", 0.5, 0.5, 0.4199], ["N", 0.6667, 0.8333, 0.4199], ["N", 0.5, 0.0, 0.4199], ["N", 0.6667, 0.3333, 0.4199], ["N", 0.8333, 0.6667, 0.4199], ["N", 0.8333, 0.1667, 0.4199], ["Ga", 0.0, 0.5, 0.378], ["Ga", 0.1667, 0.8333, 0.378], ["Ga", 0.0, 0.0, 0.378], ["Ga", 0.1667, 0.3333, 0.378], ["Ga", 0.3333, 0.6667, 0.378], ["Ga", 0.3333, 0.1667, 0.378], ["Ga", 0.5, 0.5, 0.378], ["Ga", 0.6667, 0.8333, 0.378], ["Ga", 0.5, 0.0, 0.378], ["Ga", 0.6667, 0.3333, 0.378], ["Ga", 0.8333, 0.6667, 0.378], ["Ga", 0.8333, 0.1667, 0.378], ["N", 0.1667, 0.6667, 0.3643], ["N", 0.3333, 1.0, 0.3643], ["N", 0.1667, 0.1667, 0.3643], ["N", 0.3333, 0.5, 0.3643], ["N", 0.5, 0.8333, 0.3643], ["N", 0.5, 0.3333, 0.3643], ["N", 0.6667, 0.6667, 0.3643], ["N", 0.8333, 1.0, 0.3643], ["N", 0.6667, 0.1667, 0.3643], ["N", 0.8333, 0.5, 0.3643], ["N", 0.0, 0.8333, 0.3643], ["N", 1.0, 0.3333, 0.3643], ["H", 0.3333, 1.0, 0.3425], ["H", 0.1667, 0.1667, 0.3425], ["H", 0.3333, 0.5, 0.3425], ["H", 0.5, 0.8333, 0.3425], ["H", 0.6667, 0.6667, 0.3425], ["H", 0.6667, 0.1667, 0.3425], ["H", 0.8333, 0.5, 0.3425], ["H", 0.0, 0.8333, 0.3425], ["H", 1.0, 0.3333, 0.3425], ["Ga", 0.005, 0.5065, 0.0003], ["Ga", 0.1654, 0.8387, 0.0008], ["Ga", 0.9992, 0.0075, 0.002], ["Ga", 0.1635, 0.3352, 0.0021], ["Ga", 0.3387, 0.6761, 0.0015], ["Ga", 0.3275, 0.1688, 0.0], ["Ga", 0.4979, 0.5, 0.9983], ["Ga", 0.6737, 0.8428, 0.9999], ["Ga", 0.504, 0.0093, 0.0028], ["Ga", 0.6767, 0.3537, 0.0009], ["Ga", 0.8319, 0.6701, 0.9965], ["Ga", 0.8287, 0.1792, 0.9979], ["N", 0.1711, 0.6742, 0.0143], ["N", 0.3336, 0.006, 0.0138], ["N", 0.1669, 0.1713, 0.0156], ["N", 0.3349, 0.5052, 0.0131], ["N", 0.5061, 0.8408, 0.0139], ["N", 0.4982, 0.3343, 0.0128], ["N", 0.665, 0.6692, 0.012], ["N", 0.833, 0.0128, 0.014], ["N", 0.6655, 0.1791, 0.0148], ["N", 0.8449, 0.5129, 0.0147], ["N", 0.9996, 0.8383, 0.0139], ["N", 0.9977, 0.3368, 0.0141], ["Ga", 0.1667, 0.6673, 0.0557], ["Ga", 0.3329, 0.0008, 0.0557], ["Ga", 0.1666, 0.1668, 0.0565], ["Ga", 0.3342, 0.5006, 0.0554], ["Ga", 0.5014, 0.834, 0.0559], ["Ga", 0.4997, 0.333, 0.0552], ["Ga", 0.6672, 0.6667, 0.0545], ["Ga", 0.8333, 0.0023, 0.0555], ["Ga", 0.6676, 0.1689, 0.056], ["Ga", 0.8355, 0.5024, 0.0558], ["Ga", 0.9994, 0.833, 0.0553], ["Ga", 0.9987, 0.3331, 0.0555], ["N", 0.0, 0.5, 0.0693], ["N", 0.1667, 0.8333, 0.0693], ["N", 0.0, 0.0, 0.0693], ["N", 0.1667, 0.3333, 0.0693], ["N", 0.3333, 0.6667, 0.0693], ["N", 0.3333, 0.1667, 0.0693], ["N", 0.5, 0.5, 0.0693], ["N", 0.6667, 0.8333, 0.0693], ["N", 0.5, 0.0, 0.0693], ["N", 0.6667, 0.3333, 0.0693], ["N", 0.8333, 0.6667, 0.0693], ["N", 0.8333, 0.1667, 0.0693], ["Ga", 0.0, 0.5, 0.1111], ["Ga", 0.1667, 0.8333, 0.1111], ["Ga", 0.0, 0.0, 0.1111], ["Ga", 0.1667, 0.3333, 0.1111], ["Ga", 0.3333, 0.6667, 0.1111], ["Ga", 0.3333, 0.1667, 0.1111], ["Ga", 0.5, 0.5, 0.1111], ["Ga", 0.6667, 0.8333, 0.1111], ["Ga", 0.5, 0.0, 0.1111], ["Ga", 0.6667, 0.3333, 0.1111], ["Ga", 0.8333, 0.6667, 0.1111], ["Ga", 0.8333, 0.1667, 0.1111], ["N", 0.1667, 0.6667, 0.1248], ["N", 0.3333, 1.0, 0.1248], ["N", 0.1667, 0.1667, 0.1248], ["N", 0.3333, 0.5, 0.1248], ["N", 0.5, 0.8333, 0.1248], ["N", 0.5, 0.3333, 0.1248], ["N", 0.6667, 0.6667, 0.1248], ["N", 0.8333, 1.0, 0.1248], ["N", 0.6667, 0.1667, 0.1248], ["N", 0.8333, 0.5, 0.1248], ["N", 0.0, 0.8333, 0.1248], ["N", 1.0, 0.3333, 0.1248], ["Ga", 0.1667, 0.6667, 0.1667], ["Ga", 0.3333, 1.0, 0.1667], ["Ga", 0.1667, 0.1667, 0.1667], ["Ga", 0.3333, 0.5, 0.1667], ["Ga", 0.5, 0.8333, 0.1667], ["Ga", 0.5, 0.3333, 0.1667], ["Ga", 0.6667, 0.6667, 0.1667], ["Ga", 0.8333, 1.0, 0.1667], ["Ga", 0.6667, 0.1667, 0.1667], ["Ga", 0.8333, 0.5, 0.1667], ["Ga", 0.0, 0.8333, 0.1667], ["Ga", 1.0, 0.3333, 0.1667], ["N", 0.0, 0.5, 0.1804], ["N", 0.1667, 0.8333, 0.1804], ["N", 0.0, 0.0, 0.1804], ["N", 0.1667, 0.3333, 0.1804], ["N", 0.3333, 0.6667, 0.1804], ["N", 0.3333, 0.1667, 0.1804], ["N", 0.5, 0.5, 0.1804], ["N", 0.6667, 0.8333, 0.1804], ["N", 0.5, 0.0, 0.1804], ["N", 0.6667, 0.3333, 0.1804], ["N", 0.8333, 0.6667, 0.1804], ["N", 0.8333, 0.1667, 0.1804], ["Ga", 0.0, 0.5, 0.2223], ["Ga", 0.1667, 0.8333, 0.2223], ["Ga", 0.0, 0.0, 0.2223], ["Ga", 0.1667, 0.3333, 0.2223], ["Ga", 0.3333, 0.6667, 0.2223], ["Ga", 0.3333, 0.1667, 0.2223], ["Ga", 0.5, 0.5, 0.2223], ["Ga", 0.6667, 0.8333, 0.2223], ["Ga", 0.5, 0.0, 0.2223], ["Ga", 0.6667, 0.3333, 0.2223], ["Ga", 0.8333, 0.6667, 0.2223], ["Ga", 0.8333, 0.1667, 0.2223], ["N", 0.1667, 0.6667, 0.236], ["N", 0.3333, 1.0, 0.236], ["N", 0.1667, 0.1667, 0.236], ["N", 0.3333, 0.5, 0.236], ["N", 0.5, 0.8333, 0.236], ["N", 0.5, 0.3333, 0.236], ["N", 0.6667, 0.6667, 0.236], ["N", 0.8333, 1.0, 0.236], ["N", 0.6667, 0.1667, 0.236], ["N", 0.8333, 0.5, 0.236], ["N", 0.0, 0.8333, 0.236], ["N", 1.0, 0.3333, 0.236], ["H", 0.3333, 1.0, 0.2578], ["H", 0.1667, 0.1667, 0.2578], ["H", 0.3333, 0.5, 0.2578], ["H", 0.5, 0.8333, 0.2578], ["H", 0.6667, 0.6667, 0.2578], ["H", 0.6667, 0.1667, 0.2578], ["H", 0.8333, 0.5, 0.2578], ["H", 0.0, 0.8333, 0.2578], ["H", 1.0, 0.3333, 0.2578], ["O", 0.8902, 0.9123, 0.8052], ["N", 0.1617, 0.3217, 0.9615], ["O", 0.2818, 0.8634, 0.6318], ["O", 0.6402, 0.9447, 0.6987], ["O", 0.7337, 0.6169, 0.8114], ["N", 0.6799, 0.2843, 0.832], ["P", 0.4154, 0.5868, 0.7985], ["Hf", 0.7852, 0.7006, 0.7137], ["O", 0.4329, 0.2325, 0.8141], ["O", 0.2706, 0.7536, 0.8594], ["O", 0.4092, 0.044, 0.9179], ["N", 0.1435, 0.688, 0.6737], ["O", 0.464, 0.054, 0.8426], ["O", 0.2812, 0.1137, 0.8629], ["P", 0.7513, 0.2352, 0.656], ["O", 0.938, 0.003, 0.856], ["P", 0.9187, 0.8816, 0.655], ["P", 0.0018, 0.0008, 0.8277], ["N", 0.8033, 0.7865, 0.6326], ["N", 0.1624, 0.1811, 0.9153], ["O", 0.5984, 0.0906, 0.6647], ["O", 0.8754, 0.8792, 0.6863], ["O", 0.1497, 0.341, 0.7361], ["Hf", 0.6323, 0.6261, 0.8482], ["P", 0.6168, 0.4744, 0.9428], ["O", 0.4846, 0.5397, 0.7754], ["O", 0.1545, 0.4113, 0.9056], ["P", 0.8622, 0.8895, 0.9486], ["Hf", 0.26, 0.2619, 0.7164], ["O", 0.829, 0.2228, 0.7988], ["O", 0.9192, 0.3184, 0.7448], ["N", 0.1314, 0.569, 0.7313], ["O", 0.6732, 0.7932, 0.7322], ["P", 0.5634, 0.9363, 0.6697], ["N", 0.0106, 0.0353, 0.6398], ["O", 0.5921, 0.3327, 0.9299], ["P", 0.6005, 0.8787, 0.7305], ["O", 0.3415, 0.6859, 0.9609], ["O", 0.4973, 0.4664, 0.6411], ["Hf", 0.7153, 0.21, 0.7624], ["P", 0.0662, 0.4155, 0.7367], ["O", 0.7257, 0.8782, 0.961], ["N", 0.9967, 0.0393, 0.9605], ["O", 0.5393, 0.0976, 0.792], ["O", 0.7788, 0.2197, 0.9624], ["O", 0.4359, 0.784, 0.7318], ["O", 0.1848, 0.0751, 0.7375], ["Hf", 0.3054, 0.2924, 0.837], ["N", 0.0269, 0.5695, 0.8767], ["N", 0.6506, 0.7724, 0.8797], ["O", 0.2299, 0.6836, 0.9122], ["O", 0.0324, 0.5084, 0.9616], ["P", 0.1021, 0.2621, 0.8951], ["N", 0.6673, 0.6018, 0.9224], ["Hf", 0.3373, 0.8577, 0.9403], ["O", 0.8225, 0.1723, 0.6378], ["P", 0.5303, 0.1744, 0.8209], ["P", 0.1659, 0.713, 0.8848], ["O", 0.6841, 0.3609, 0.7754], ["O", 0.6672, 0.0562, 0.9066], ["O", 0.8324, 0.3096, 0.6813], ["P", 0.1601, 0.1658, 0.6493], ["O", 0.9449, 0.1813, 0.8971], ["O", 0.5651, 0.3623, 0.6822], ["O", 0.5074, 0.9999, 0.9628], ["P", 0.5864, 0.346, 0.716], ["O", 0.1695, 0.3016, 0.6389], ["O", 0.5231, 0.6814, 0.8208], ["O", 0.4351, 0.2713, 0.7285], ["O", 0.0681, 0.9006, 0.8308], ["N", 0.6653, 0.4986, 0.7278], ["N", 0.9541, 0.6065, 0.6319], ["N", 0.6296, 0.9915, 0.7541], ["N", 0.1589, 0.8528, 0.8896], ["O", 0.8013, 0.6685, 0.8753], ["O", 0.3819, 0.4261, 0.6901], ["O", 0.1923, 0.852, 0.9616], ["P", 0.519, 0.4767, 0.6731], ["O", 0.2838, 0.1513, 0.6382], ["Hf", 0.9354, 0.7522, 0.7986], ["O", 0.2891, 0.8713, 0.8046], ["O", 0.1054, 0.8314, 0.7193], ["Hf", 0.2473, 0.0524, 0.9023], ["Hf", 0.6278, 0.1599, 0.9347], ["O", 0.1641, 0.28, 0.8655], ["P", 0.7428, 0.7238, 0.8998], ["N", 0.8536, 0.8801, 0.9141], ["Hf", 0.4224, 0.8847, 0.7767], ["P", 0.1457, 0.1777, 0.9501], ["P", 0.9789, 0.5292, 0.8452], ["Hf", 0.182, 0.505, 0.9431], ["O", 0.0974, 0.8819, 0.7722], ["O", 0.8809, 0.7723, 0.9615], ["O", 0.1175, 0.1398, 0.8165], ["P", 0.9957, 0.674, 0.6625], ["O", 0.6939, 0.3104, 0.6375], ["O", 0.3644, 0.6797, 0.7848], ["O", 0.0368, 0.8356, 0.6573], ["N", 0.9834, 0.6103, 0.8189], ["O", 0.768, 0.1113, 0.8476], ["O", 0.4773, 0.4416, 0.8551], ["O", 0.3005, 0.4497, 0.8118], ["Hf", 0.2583, 0.9198, 0.8434], ["P", 0.17, 0.9346, 0.7443], ["O", 0.2658, 0.1502, 0.9604], ["O", 0.484, 0.4571, 0.9589], ["P", 0.2806, 0.7569, 0.6529], ["O", 0.9332, 0.3695, 0.8432], ["N", 0.3982, 0.8415, 0.6775], ["P", 0.7931, 0.237, 0.83], ["O", 0.8908, 0.6279, 0.6871], ["O", 0.3145, 0.931, 0.7453], ["O", 0.6279, 0.6213, 0.6827], ["O", 0.6063, 0.8823, 0.6447], ["O", 0.8361, 0.6952, 0.7591], ["Hf", 0.2488, 0.7593, 0.7135], ["O", 0.7189, 0.4919, 0.9687], ["Hf", 0.776, 0.995, 0.8827], ["O", 0.3009, 0.6455, 0.6378], ["O", 0.1608, 0.1604, 0.6822], ["O", 0.6425, 0.2489, 0.7226], ["Hf", 0.6573, 0.5193, 0.7721]]}, "structure_after_r2scan": {"lattice_angstrom": [[9.567, 5.524, 0.0], [-9.567, 5.524, 0.0], [0.0, 0.0, 46.739]], "sites_fractional": [["Ga", 0.9915, 0.5091, 0.601], ["Ga", 0.1718, 0.8301, 0.5982], ["Ga", 0.9975, 0.9969, 0.5992], ["Ga", 0.1633, 0.3301, 0.5999], ["Ga", 0.3323, 0.6609, 0.5979], ["Ga", 0.3274, 0.163, 0.5988], ["Ga", 0.5016, 0.4942, 0.6011], ["Ga", 0.6848, 0.8263, 0.6072], ["Ga", 0.4963, 0.9912, 0.5942], ["Ga", 0.6669, 0.3278, 0.5991], ["Ga", 0.8416, 0.6676, 0.6058], ["Ga", 0.8321, 0.164, 0.5992], ["N", 0.1665, 0.6621, 0.585], ["N", 0.3348, 0.0025, 0.5849], ["N", 0.1631, 0.1654, 0.5851], ["N", 0.3336, 0.4935, 0.5875], ["N", 0.5043, 0.8271, 0.5877], ["N", 0.4976, 0.3267, 0.5875], ["N", 0.6623, 0.6575, 0.5873], ["N", 0.8305, 0.9969, 0.5871], ["N", 0.6635, 0.1596, 0.5855], ["N", 0.823, 0.4948, 0.5849], ["N", 0.0065, 0.8336, 0.5869], ["N", 0.9991, 0.3387, 0.5884], ["Ga", 0.1659, 0.6655, 0.5441], ["Ga", 0.3326, 0.0006, 0.5434], ["Ga", 0.1656, 0.1662, 0.5441], ["Ga", 0.3341, 0.4986, 0.545], ["Ga", 0.5021, 0.8311, 0.5451], ["Ga", 0.5004, 0.3334, 0.5451], ["Ga", 0.6667, 0.6659, 0.5462], ["Ga", 0.8316, 0.9981, 0.5453], ["Ga", 0.6672, 0.1672, 0.5438], ["Ga", 0.8321, 0.5008, 0.5446], ["Ga", 0.9995, 0.8321, 0.5452], ["Ga", 0.0003, 0.3355, 0.5455], ["N", 0.0, 0.5, 0.531], ["N", 0.1667, 0.8333, 0.531], ["N", 0.0, 0.0, 0.531], ["N", 0.1667, 0.3333, 0.531], ["N", 0.3333, 0.6667, 0.531], ["N", 0.3333, 0.1667, 0.531], ["N", 0.5, 0.5, 0.531], ["N", 0.6667, 0.8333, 0.531], ["N", 0.5, 0.0, 0.531], ["N", 0.6667, 0.3333, 0.531], ["N", 0.8333, 0.6667, 0.531], ["N", 0.8333, 0.1667, 0.531], ["Ga", 0.0, 0.5, 0.4892], ["Ga", 0.1667, 0.8333, 0.4892], ["Ga", 0.0, 0.0, 0.4892], ["Ga", 0.1667, 0.3333, 0.4892], ["Ga", 0.3333, 0.6667, 0.4892], ["Ga", 0.3333, 0.1667, 0.4892], ["Ga", 0.5, 0.5, 0.4892], ["Ga", 0.6667, 0.8333, 0.4892], ["Ga", 0.5, 0.0, 0.4892], ["Ga", 0.6667, 0.3333, 0.4892], ["Ga", 0.8333, 0.6667, 0.4892], ["Ga", 0.8333, 0.1667, 0.4892], ["N", 0.1667, 0.6667, 0.4755], ["N", 0.3333, 1.0, 0.4755], ["N", 0.1667, 0.1667, 0.4755], ["N", 0.3333, 0.5, 0.4755], ["N", 0.5, 0.8333, 0.4755], ["N", 0.5, 0.3333, 0.4755], ["N", 0.6667, 0.6667, 0.4755], ["N", 0.8333, 1.0, 0.4755], ["N", 0.6667, 0.1667, 0.4755], ["N", 0.8333, 0.5, 0.4755], ["N", 0.0, 0.8333, 0.4755], ["N", 1.0, 0.3333, 0.4755], ["Ga", 0.1667, 0.6667, 0.4336], ["Ga", 0.3333, 1.0, 0.4336], ["Ga", 0.1667, 0.1667, 0.4336], ["Ga", 0.3333, 0.5, 0.4336], ["Ga", 0.5, 0.8333, 0.4336], ["Ga", 0.5, 0.3333, 0.4336], ["Ga", 0.6667, 0.6667, 0.4336], ["Ga", 0.8333, 1.0, 0.4336], ["Ga", 0.6667, 0.1667, 0.4336], ["Ga", 0.8333, 0.5, 0.4336], ["Ga", 0.0, 0.8333, 0.4336], ["Ga", 1.0, 0.3333, 0.4336], ["N", 0.0, 0.5, 0.4199], ["N", 0.1667, 0.8333, 0.4199], ["N", 0.0, 0.0, 0.4199], ["N", 0.1667, 0.3333, 0.4199], ["N", 0.3333, 0.6667, 0.4199], ["N", 0.3333, 0.1667, 0.4199], ["N", 0.5, 0.5, 0.4199], ["N", 0.6667, 0.8333, 0.4199], ["N", 0.5, 0.0, 0.4199], ["N", 0.6667, 0.3333, 0.4199], ["N", 0.8333, 0.6667, 0.4199], ["N", 0.8333, 0.1667, 0.4199], ["Ga", 0.0, 0.5, 0.378], ["Ga", 0.1667, 0.8333, 0.378], ["Ga", 0.0, 0.0, 0.378], ["Ga", 0.1667, 0.3333, 0.378], ["Ga", 0.3333, 0.6667, 0.378], ["Ga", 0.3333, 0.1667, 0.378], ["Ga", 0.5, 0.5, 0.378], ["Ga", 0.6667, 0.8333, 0.378], ["Ga", 0.5, 0.0, 0.378], ["Ga", 0.6667, 0.3333, 0.378], ["Ga", 0.8333, 0.6667, 0.378], ["Ga", 0.8333, 0.1667, 0.378], ["N", 0.1667, 0.6667, 0.3643], ["N", 0.3333, 1.0, 0.3643], ["N", 0.1667, 0.1667, 0.3643], ["N", 0.3333, 0.5, 0.3643], ["N", 0.5, 0.8333, 0.3643], ["N", 0.5, 0.3333, 0.3643], ["N", 0.6667, 0.6667, 0.3643], ["N", 0.8333, 1.0, 0.3643], ["N", 0.6667, 0.1667, 0.3643], ["N", 0.8333, 0.5, 0.3643], ["N", 0.0, 0.8333, 0.3643], ["N", 1.0, 0.3333, 0.3643], ["H", 0.3333, 1.0, 0.3425], ["H", 0.1667, 0.1667, 0.3425], ["H", 0.3333, 0.5, 0.3425], ["H", 0.5, 0.8333, 0.3425], ["H", 0.6667, 0.6667, 0.3425], ["H", 0.6667, 0.1667, 0.3425], ["H", 0.8333, 0.5, 0.3425], ["H", 0.0, 0.8333, 0.3425], ["H", 1.0, 0.3333, 0.3425], ["Ga", 0.0058, 0.5044, 0.0004], ["Ga", 0.1663, 0.8368, 0.0004], ["Ga", 0.9996, 0.0054, 0.0021], ["Ga", 0.1638, 0.3321, 0.002], ["Ga", 0.3389, 0.6741, 0.0013], ["Ga", 0.3284, 0.1668, 0.0001], ["Ga", 0.4983, 0.4978, 0.9983], ["Ga", 0.6743, 0.8404, 0.9998], ["Ga", 0.5045, 0.0064, 0.0019], ["Ga", 0.6768, 0.3523, 0.0011], ["Ga", 0.8327, 0.6674, 0.9969], ["Ga", 0.8293, 0.1766, 0.9977], ["N", 0.1718, 0.6728, 0.0143], ["N", 0.335, 0.0043, 0.0135], ["N", 0.1674, 0.1688, 0.0157], ["N", 0.3352, 0.5032, 0.013], ["N", 0.507, 0.8389, 0.0137], ["N", 0.4984, 0.3327, 0.0131], ["N", 0.6655, 0.667, 0.0121], ["N", 0.8335, 0.0107, 0.014], ["N", 0.6657, 0.1774, 0.0142], ["N", 0.8458, 0.5113, 0.0149], ["N", 0.0009, 0.8371, 0.014], ["N", 0.998, 0.3343, 0.0141], ["Ga", 0.1668, 0.6673, 0.0556], ["Ga", 0.3331, 0.0006, 0.0555], ["Ga", 0.1667, 0.1666, 0.0565], ["Ga", 0.3342, 0.5004, 0.0553], ["Ga", 0.5014, 0.8338, 0.0557], ["Ga", 0.4996, 0.3328, 0.0552], ["Ga", 0.667, 0.6665, 0.0545], ["Ga", 0.8332, 0.0022, 0.0554], ["Ga", 0.6673, 0.1686, 0.0556], ["Ga", 0.8358, 0.5024, 0.0559], ["Ga", 0.9998, 0.833, 0.0553], ["Ga", 0.9986, 0.3328, 0.0555], ["N", 0.0, 0.5, 0.0693], ["N", 0.1667, 0.8333, 0.0693], ["N", 0.0, 0.0, 0.0693], ["N", 0.1667, 0.3333, 0.0693], ["N", 0.3333, 0.6667, 0.0693], ["N", 0.3333, 0.1667, 0.0693], ["N", 0.5, 0.5, 0.0693], ["N", 0.6667, 0.8333, 0.0693], ["N", 0.5, 0.0, 0.0693], ["N", 0.6667, 0.3333, 0.0693], ["N", 0.8333, 0.6667, 0.0693], ["N", 0.8333, 0.1667, 0.0693], ["Ga", 0.0, 0.5, 0.1111], ["Ga", 0.1667, 0.8333, 0.1111], ["Ga", 0.0, 0.0, 0.1111], ["Ga", 0.1667, 0.3333, 0.1111], ["Ga", 0.3333, 0.6667, 0.1111], ["Ga", 0.3333, 0.1667, 0.1111], ["Ga", 0.5, 0.5, 0.1111], ["Ga", 0.6667, 0.8333, 0.1111], ["Ga", 0.5, 0.0, 0.1111], ["Ga", 0.6667, 0.3333, 0.1111], ["Ga", 0.8333, 0.6667, 0.1111], ["Ga", 0.8333, 0.1667, 0.1111], ["N", 0.1667, 0.6667, 0.1248], ["N", 0.3333, 1.0, 0.1248], ["N", 0.1667, 0.1667, 0.1248], ["N", 0.3333, 0.5, 0.1248], ["N", 0.5, 0.8333, 0.1248], ["N", 0.5, 0.3333, 0.1248], ["N", 0.6667, 0.6667, 0.1248], ["N", 0.8333, 1.0, 0.1248], ["N", 0.6667, 0.1667, 0.1248], ["N", 0.8333, 0.5, 0.1248], ["N", 0.0, 0.8333, 0.1248], ["N", 1.0, 0.3333, 0.1248], ["Ga", 0.1667, 0.6667, 0.1667], ["Ga", 0.3333, 1.0, 0.1667], ["Ga", 0.1667, 0.1667, 0.1667], ["Ga", 0.3333, 0.5, 0.1667], ["Ga", 0.5, 0.8333, 0.1667], ["Ga", 0.5, 0.3333, 0.1667], ["Ga", 0.6667, 0.6667, 0.1667], ["Ga", 0.8333, 1.0, 0.1667], ["Ga", 0.6667, 0.1667, 0.1667], ["Ga", 0.8333, 0.5, 0.1667], ["Ga", 0.0, 0.8333, 0.1667], ["Ga", 1.0, 0.3333, 0.1667], ["N", 0.0, 0.5, 0.1804], ["N", 0.1667, 0.8333, 0.1804], ["N", 0.0, 0.0, 0.1804], ["N", 0.1667, 0.3333, 0.1804], ["N", 0.3333, 0.6667, 0.1804], ["N", 0.3333, 0.1667, 0.1804], ["N", 0.5, 0.5, 0.1804], ["N", 0.6667, 0.8333, 0.1804], ["N", 0.5, 0.0, 0.1804], ["N", 0.6667, 0.3333, 0.1804], ["N", 0.8333, 0.6667, 0.1804], ["N", 0.8333, 0.1667, 0.1804], ["Ga", 0.0, 0.5, 0.2223], ["Ga", 0.1667, 0.8333, 0.2223], ["Ga", 0.0, 0.0, 0.2223], ["Ga", 0.1667, 0.3333, 0.2223], ["Ga", 0.3333, 0.6667, 0.2223], ["Ga", 0.3333, 0.1667, 0.2223], ["Ga", 0.5, 0.5, 0.2223], ["Ga", 0.6667, 0.8333, 0.2223], ["Ga", 0.5, 0.0, 0.2223], ["Ga", 0.6667, 0.3333, 0.2223], ["Ga", 0.8333, 0.6667, 0.2223], ["Ga", 0.8333, 0.1667, 0.2223], ["N", 0.1667, 0.6667, 0.236], ["N", 0.3333, 1.0, 0.236], ["N", 0.1667, 0.1667, 0.236], ["N", 0.3333, 0.5, 0.236], ["N", 0.5, 0.8333, 0.236], ["N", 0.5, 0.3333, 0.236], ["N", 0.6667, 0.6667, 0.236], ["N", 0.8333, 1.0, 0.236], ["N", 0.6667, 0.1667, 0.236], ["N", 0.8333, 0.5, 0.236], ["N", 0.0, 0.8333, 0.236], ["N", 1.0, 0.3333, 0.236], ["H", 0.3333, 1.0, 0.2578], ["H", 0.1667, 0.1667, 0.2578], ["H", 0.3333, 0.5, 0.2578], ["H", 0.5, 0.8333, 0.2578], ["H", 0.6667, 0.6667, 0.2578], ["H", 0.6667, 0.1667, 0.2578], ["H", 0.8333, 0.5, 0.2578], ["H", 0.0, 0.8333, 0.2578], ["H", 1.0, 0.3333, 0.2578], ["O", 0.8919, 0.8975, 0.8078], ["N", 0.1627, 0.3154, 0.9616], ["O", 0.2848, 0.8615, 0.6318], ["O", 0.6431, 0.9364, 0.6987], ["O", 0.7384, 0.6028, 0.8116], ["N", 0.6868, 0.2713, 0.8329], ["P", 0.4184, 0.5727, 0.7986], ["Hf", 0.7907, 0.6929, 0.7144], ["O", 0.4365, 0.2152, 0.8157], ["O", 0.2703, 0.7392, 0.8597], ["O", 0.4128, 0.0417, 0.9182], ["N", 0.1468, 0.6867, 0.6738], ["O", 0.4712, 0.041, 0.8444], ["O", 0.2839, 0.1008, 0.864], ["P", 0.7492, 0.234, 0.6565], ["O", 0.9497, 0.9926, 0.858], ["P", 0.9194, 0.8768, 0.6554], ["P", 0.0082, 0.9864, 0.8295], ["N", 0.8036, 0.7831, 0.6329], ["N", 0.1622, 0.1728, 0.9155], ["O", 0.6009, 0.0873, 0.6656], ["O", 0.8772, 0.8729, 0.6866], ["O", 0.1391, 0.3271, 0.7345], ["Hf", 0.6373, 0.6141, 0.8482], ["P", 0.6179, 0.467, 0.9431], ["O", 0.4881, 0.528, 0.7751], ["O", 0.1544, 0.4021, 0.9057], ["P", 0.8641, 0.8823, 0.9487], ["Hf", 0.2602, 0.2569, 0.7172], ["O", 0.8351, 0.2166, 0.7978], ["O", 0.9125, 0.3144, 0.7437], ["N", 0.1348, 0.5632, 0.732], ["O", 0.6755, 0.7842, 0.7323], ["P", 0.5662, 0.9327, 0.6701], ["N", 0.011, 0.0314, 0.6405], ["O", 0.5918, 0.3242, 0.9308], ["P", 0.6016, 0.8683, 0.7305], ["O", 0.341, 0.6804, 0.9609], ["O", 0.499, 0.4613, 0.6418], ["Hf", 0.7135, 0.1986, 0.7623], ["P", 0.0611, 0.4078, 0.7361], ["O", 0.7275, 0.8704, 0.9611], ["N", 0.9976, 0.0329, 0.9606], ["O", 0.545, 0.0823, 0.7935], ["O", 0.78, 0.2082, 0.9616], ["O", 0.4372, 0.7725, 0.7311], ["O", 0.1931, 0.0683, 0.7374], ["Hf", 0.3103, 0.2793, 0.8378], ["N", 0.0253, 0.5591, 0.8765], ["N", 0.6537, 0.7628, 0.8796], ["O", 0.2306, 0.6676, 0.9121], ["O", 0.0342, 0.5018, 0.9619], ["P", 0.1036, 0.2543, 0.895], ["N", 0.6702, 0.5931, 0.9223], ["Hf", 0.3363, 0.8494, 0.939], ["O", 0.8244, 0.1756, 0.6382], ["P", 0.5363, 0.1596, 0.8223], ["P", 0.1664, 0.6992, 0.8852], ["O", 0.677, 0.3444, 0.7762], ["O", 0.6675, 0.0451, 0.9059], ["O", 0.8285, 0.3107, 0.6818], ["P", 0.1616, 0.1617, 0.6499], ["O", 0.946, 0.1736, 0.8961], ["O", 0.5569, 0.3503, 0.6834], ["O", 0.5072, 0.9907, 0.9622], ["P", 0.5853, 0.3376, 0.717], ["O", 0.17, 0.2972, 0.6395], ["O", 0.5266, 0.6667, 0.8209], ["O", 0.4386, 0.2803, 0.7314], ["O", 0.0731, 0.8851, 0.8321], ["N", 0.6789, 0.4904, 0.7281], ["N", 0.9575, 0.6035, 0.6319], ["N", 0.6298, 0.9806, 0.7542], ["N", 0.1677, 0.842, 0.8921], ["O", 0.8057, 0.6605, 0.8757], ["O", 0.3793, 0.4204, 0.6904], ["O", 0.1956, 0.846, 0.9613], ["P", 0.5175, 0.469, 0.6739], ["O", 0.2842, 0.1473, 0.6382], ["Hf", 0.9389, 0.7408, 0.799], ["O", 0.2948, 0.8626, 0.8056], ["O", 0.1048, 0.8217, 0.7204], ["Hf", 0.2471, 0.0427, 0.9035], ["Hf", 0.6296, 0.1509, 0.9339], ["O", 0.1704, 0.2732, 0.8658], ["P", 0.7456, 0.7155, 0.8998], ["N", 0.8558, 0.8715, 0.9143], ["Hf", 0.4252, 0.872, 0.7775], ["P", 0.1461, 0.1712, 0.9502], ["P", 0.9838, 0.5172, 0.8447], ["Hf", 0.1827, 0.4981, 0.9431], ["O", 0.1021, 0.8784, 0.7733], ["O", 0.8837, 0.766, 0.9617], ["O", 0.1231, 0.1237, 0.8174], ["P", 0.9985, 0.6705, 0.6624], ["O", 0.6877, 0.3051, 0.6379], ["O", 0.3667, 0.6659, 0.7851], ["O", 0.0377, 0.8312, 0.657], ["N", 0.9886, 0.597, 0.818], ["O", 0.7781, 0.0984, 0.8458], ["O", 0.4829, 0.4294, 0.8552], ["O", 0.3047, 0.4346, 0.8117], ["Hf", 0.2653, 0.9098, 0.8445], ["P", 0.173, 0.9265, 0.7451], ["O", 0.2659, 0.1437, 0.9606], ["O", 0.4855, 0.4518, 0.959], ["P", 0.2836, 0.7556, 0.6531], ["O", 0.9414, 0.358, 0.8428], ["N", 0.4008, 0.8388, 0.6776], ["P", 0.8018, 0.2267, 0.8293], ["O", 0.8944, 0.6231, 0.687], ["O", 0.3152, 0.9184, 0.7463], ["O", 0.629, 0.6115, 0.6839], ["O", 0.6092, 0.8821, 0.6445], ["O", 0.8407, 0.6876, 0.7596], ["Hf", 0.2506, 0.7512, 0.7139], ["O", 0.7198, 0.4868, 0.969], ["Hf", 0.7787, 0.9858, 0.8822], ["O", 0.304, 0.6449, 0.6378], ["O", 0.1654, 0.1546, 0.6827], ["O", 0.6281, 0.2294, 0.7228], ["Hf", 0.6608, 0.5083, 0.7723]]}, "definitions": "The barrier for holes is the channel's valence edge less the insulator's, and that for electrons is the insulator's conduction edge less the channel's. By our own rule, the glass's valence edge passes over one filled level for every 20 anions, which in oxides usually puts it 0.2 to 0.7 eV under the highest, and with nitrogen can put it further. Its conduction edge passes over up to as many empty levels that are spread over fewer than ten atoms.", "run_times": ["r²SCAN and HSE06 on the channel's crystal (4 atoms): 11 s on 16 vCPUs (Intel Xeon).", "melt, quench and vibrations of the glass with PET-MAD, 6 runs (108 atoms): 2,049 to 2,199 s each on 4 vCPUs (AMD EPYC).", "r²SCAN relaxation of the glass in the DFT code, 5 runs (108 atoms): 284 to 940 s each on 16 vCPUs (Intel Xeon).", "levels of the glass in the DFT code, once with HSE06 and twice with dielectric-dependent PBE0, 5 runs (108 atoms): 391 to 708 s each on 16 vCPUs (AMD EPYC, Intel Xeon).", "r²SCAN relaxation of the glass in the DFT code, with no result: 1,705 s on 16 vCPUs (Intel Xeon).", "melt and quench of the insulator on the channel with PET-MAD, 10 runs (290 atoms): 586 to 1,503 s each on 16 vCPUs (AMD EPYC, Intel Xeon).", "r²SCAN relaxation of the stack in the DFT code, 10 runs (380 atoms): 399 to 1,346 s each on 16 vCPUs (AMD EPYC, Intel Xeon)."]}